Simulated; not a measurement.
{"formula": "Cu2NiO2", "space_group": "C2/c", "property": "Bader charges", "method": {"name": "r²SCAN, with Bader's analysis of the density", "program": "our DFT code", "known_error": "In our tests on over 100 crystals, our DFT code's and VASP's mean charges of an element differed by 0.01 e in the median, and by about 0.3 e at most, in perchlorates, where our DFT code's match a calculation with all the electrons."}, "notes": ["A Bader charge is not an oxidation state: in a salt it's usually smaller, and in an alloy it also counts how the atoms share the space.", "Our own script averages the atoms' charges, and gives any maximum of the density on a bond between two like atoms of a non-metal or metalloid to those atoms.", "The remaining notes are on the crystal's structure and ground state.", "r²SCAN binds monovalent Cu in oxides too weakly against divalent Cu and the metal, by about 0.1 eV for each Cu atom in our test against measurement. So it makes Cu₂O unstable against CuO and Cu, though the real one is stable.", "r²SCAN can choose the wrong magnetic order, or give one to a crystal that really has none."], "caution": "The crystal's structure or ground state is in some doubt; see the notes after the results.", "structure": {"cell": {"a": 7.476, "b": 8.284, "c": 5.257, "beta": 130.43}, "sites": [["Cu", "4a", 0, 0, 0], ["Cu", "4c", 0.25, 0.25, 0], ["Ni", "4e", 0, 0.4277, 0.25], ["O", "8f", 0.1977, 0.4192, 0.7321]], "relaxed_in": "r²SCAN", "starting_structure": "a calculated one from the Alexandria database"}, "values": {"mean_charges_e": {"Cu": 0.57, "Ni": 1.17, "O": -1.16}, "mean_basin_volumes_Å3": {"Cu": 13.8, "Ni": 11.9, "O": 11.2}}, "ground_state": {"method": "r²SCAN", "program": "our DFT code", "energy_above_hull_meV_per_atom": 157, "magnetic_order": "antiferromagnetic"}, "notes_on_the_results": {"notes": ["The remaining notes are on the crystal's structure and ground state.", "Another structure of this formula, one built by analogy with a form of Ag₂NiO₂, in space group R-3m, lies 14 meV per atom below the crystal.", "Without a U, the gap in r²SCAN of a compound with moments on an open d shell can be several times too narrow."]}, "run_times": {"this_property": ["Our DFT code, r²SCAN single point with Bader charges (20 atoms, 150 k-points, spin-polarised): 56 s on 16 vCPUs (AMD EPYC)."]}}